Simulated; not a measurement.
{"formula": "LiEuPSe4", "space_group": "Ama2", "property": "formation and cohesive energy", "units": {"formation energy": "eV per atom", "cohesive energy": "eV per atom"}, "notes": ["These energies are for 0 K, without zero-point motion, and without spin–orbit coupling unless their method names it.", "The starting structure is a calculated one from the Materials Project, with 14 atoms in the primitive cell.", "Each ground state has the lowest of a few collinear magnetic orders, which needn't be the real crystal's.", "A method without structure_from relaxed the crystal itself. Its time sums all of its runs on this crystal, with any search of magnetic orders. A method with structure_from starts from that ground state, whose runs its time leaves out, and so does one with relaxed_again_from, which then relaxes the crystal by its own method. Runs on elements and free atoms, which many crystals share, are mostly left out too. Machines differ, so like runs' times can differ severalfold. K-points are counted before symmetry."], "notes_on_several_methods": [{"methods": ["LDA", "AM05", "PBE", "PBEsol", "optB86b-vdW", "optB88-vdW", "PBE+D3", "rev-vdW-DF2", "revPBE+D3", "rVV10", "vdW-DF-cx", "vdW-DF2", "vdW-DF3-opt2"], "note": "The ground state's runs didn't search the filling of the open d or f shell, so a state of lower energy, perhaps with a gap, may have been missed."}], "calculated": {"the local density approximation": [{"method": "LDA", "program": "our DFT code", "notes": ["Its PAW files were made for PBE, and in tests two programs' LDA formation energies typically differed by 0.01 eV per atom, and by 0.02 in oxides."], "values": {"formation energy": -0.914}, "magnetic_order": "antiferromagnetic", "vCPU_hours": 2.7, "longest_run": "Our DFT code, LDA single point with band energies (14 atoms, 294 k-points, bands at 282 k-points, spin-polarised): 2.5 min on 16 vCPUs (AMD EPYC)", "notes_on_the_results": {"notes": ["Its formation energy is from bcc Li (space group Im-3m), bcc Eu (space group Im-3m, antiferromagnetic in LDA), black P (space group Cmce; measured enthalpies usually start from red P or else from white P, which lies higher) and trigonal Se (space group P3_121)."]}}], "GGAs": [{"method": "AM05", "program": "VASP 6.6.1", "values": {"formation energy": -0.898}, "magnetic_order": "antiferromagnetic, undecided", "notes_on_the_results": {"notes": ["Its formation energy is from bcc Li (space group Im-3m), hcp Eu (space group P6_3/mmc, ferromagnetic in AM05; AM05 puts this form 16 meV per atom lower than bcc Eu), black P (space group Cmce; measured enthalpies usually start from red P or else from white P, which lies higher) and trigonal Se (space group P3_121)."]}}, {"method": "BLYP", "program": "our DFT code", "caution": "Some of these results are doubtful; see the notes after them.", "values": {"formation energy": -0.933}, "magnetic_order": "antiferromagnetic", "vCPU_hours": 3.4, "longest_run": "Our DFT code, BLYP single point with band energies (28 atoms, 96 k-points, bands at 35 k-points, spin-polarised): 99 s on 16 vCPUs (AMD EPYC)", "notes_on_the_results": {"notes": ["Its relaxation moved far from the starting structure, so its bonding may differ from the real crystal's.", "Its formation energy is from bcc Li (space group Im-3m), bcc Eu (space group Im-3m, antiferromagnetic in BLYP), black P (space group Cmce; measured enthalpies usually start from red P or else from white P, which lies higher) and trigonal Se (space group P3_121)."]}}, {"method": "PBE", "program": "VASP 6.6.1", "values": {"formation energy": -0.904}, "magnetic_order": "antiferromagnetic, undecided", "notes_on_the_results": {"notes": ["Its formation energy is from bcc Li (space group Im-3m), bcc Eu (space group Im-3m, antiferromagnetic in PBE), black P (space group Cmce; measured enthalpies usually start from red P or else from white P, which lies higher) and trigonal Se (space group P3_121)."]}}, {"method": "PBE", "program": "our DFT code", "values": {"formation energy": -0.907}, "magnetic_order": "antiferromagnetic, undecided", "vCPU_hours": 3.2, "longest_run": "Our DFT code, PBE single point with band energies (28 atoms, 120 k-points, bands at 93 k-points, spin-polarised): 2.7 min on 16 vCPUs (AMD EPYC)", "notes_on_the_results": {"notes": ["Its formation energy is from bcc Li (space group Im-3m), bcc Eu (space group Im-3m, antiferromagnetic in PBE), black P (space group Cmce; measured enthalpies usually start from red P or else from white P, which lies higher) and trigonal Se (space group P3_121)."]}}, {"method": "PBEsol", "program": "our DFT code", "values": {"formation energy": -0.906}, "magnetic_order": "antiferromagnetic, undecided", "vCPU_hours": 2.2, "longest_run": "Our DFT code, PBEsol single point with band energies (14 atoms, 256 k-points, bands at 50 k-points, spin-polarised): 71 s on 16 vCPUs (Intel Xeon)", "notes_on_the_results": {"notes": ["Its formation energy is from bcc Li (space group Im-3m), bcc Eu (space group Im-3m, antiferromagnetic in PBEsol), black P (space group Cmce; measured enthalpies usually start from red P or else from white P, which lies higher) and trigonal Se (space group P3_121)."]}}, {"method": "PBEsol", "program": "VASP 6.6.1", "values": {"formation energy": -0.9}, "magnetic_order": "antiferromagnetic, undecided", "notes_on_the_results": {"notes": ["Its formation energy is from bcc Li (space group Im-3m), hcp Eu (space group P6_3/mmc, ferromagnetic in PBEsol; PBEsol puts this form 12 meV per atom lower than bcc Eu), black P (space group Cmce; measured enthalpies usually start from red P or else from white P, which lies higher) and trigonal Se (space group P3_121)."]}}, {"method": "revPBE", "program": "our DFT code", "values": {"formation energy": -0.866}, "magnetic_order": "antiferromagnetic", "vCPU_hours": 5.3, "longest_run": "Our DFT code, revPBE single point with band energies (28 atoms, 120 k-points, bands at 67 k-points, spin-polarised): 4.2 min on 16 vCPUs (AMD EPYC)", "notes_on_the_results": {"notes": ["Its formation energy is from bcc Li (space group Im-3m), bcc Eu (space group Im-3m, antiferromagnetic in revPBE), black P (space group Cmce; measured enthalpies usually start from red P or else from white P, which lies higher) and trigonal Se (space group P3_121)."]}}, {"method": "RPBE", "program": "our DFT code", "caution": "Some of these results are doubtful; see the notes after them.", "values": {"formation energy": -0.859}, "magnetic_order": "antiferromagnetic", "vCPU_hours": 2.7, "longest_run": "Our DFT code, RPBE single point with band energies (28 atoms, 48 k-points, bands at 66 k-points, spin-polarised): 1.9 min on 16 vCPUs (AMD EPYC)", "notes_on_the_results": {"notes": ["Its relaxation moved far from the starting structure, so its bonding may differ from the real crystal's.", "Its formation energy is from bcc Li (space group Im-3m), hcp Eu (space group P6_3/mmc, ferromagnetic in RPBE; RPBE puts this form 24 meV per atom lower than bcc Eu), black P (space group Cmce; measured enthalpies usually start from red P or else from white P, which lies higher) and trigonal Se (space group P3_121)."]}}], "GGAs with dispersion forces": [{"method": "BEEF-vdW", "program": "VASP 6.6.1", "values": {"formation energy": -0.912}, "magnetic_order": "antiferromagnetic, undecided", "notes_on_the_results": {"notes": ["Its formation energy is from bcc Li (space group Im-3m), distorted bcc Eu (space group Cmme, antiferromagnetic in BEEF-vdW), black P (space group Cmce; measured enthalpies usually start from red P or else from white P, which lies higher) and trigonal Se (space group P3_121)."]}}, {"method": "optB86b-vdW", "program": "VASP 6.6.1", "values": {"formation energy": -0.908}, "magnetic_order": "antiferromagnetic, undecided", "notes_on_the_results": {"notes": ["Its formation energy is from bcc Li (space group Im-3m), bcc Eu (space group Im-3m, antiferromagnetic in optB86b-vdW), black P (space group Cmce; measured enthalpies usually start from red P or else from white P, which lies higher) and trigonal Se (space group P3_121)."]}}, {"method": "optB88-vdW", "program": "VASP 6.6.1", "values": {"formation energy": -0.926}, "magnetic_order": "antiferromagnetic", "notes_on_the_results": {"notes": ["Its formation energy is from bcc Li (space group Im-3m), bcc Eu (space group Im-3m, antiferromagnetic in optB88-vdW), black P (space group Cmce; measured enthalpies usually start from red P or else from white P, which lies higher) and trigonal Se (space group P3_121)."]}}, {"method": "PBE+D3", "program": "our DFT code", "values": {"formation energy": -0.915}, "magnetic_order": "antiferromagnetic, undecided", "vCPU_hours": 2.5, "longest_run": "Our DFT code, PBE+D3 single point with band energies (14 atoms, 256 k-points, bands at 215 k-points, spin-polarised): 1.9 min on 16 vCPUs (Intel Xeon)", "notes_on_the_results": {"notes": ["Its formation energy is from bcc Li (space group Im-3m), bcc Eu (space group Im-3m, antiferromagnetic in PBE+D3), black P (space group Cmce; measured enthalpies usually start from red P or else from white P, which lies higher) and trigonal Se (space group P3_121)."]}}, {"method": "rev-vdW-DF2", "program": "VASP 6.6.1", "values": {"formation energy": -0.904}, "magnetic_order": "antiferromagnetic, undecided", "notes_on_the_results": {"notes": ["Its formation energy is from bcc Li (space group Im-3m), bcc Eu (space group Im-3m, antiferromagnetic in rev-vdW-DF2), black P (space group Cmce; measured enthalpies usually start from red P or else from white P, which lies higher) and trigonal Se (space group P3_121)."]}}, {"method": "revPBE+D3", "program": "our DFT code", "values": {"formation energy": -0.914}, "magnetic_order": "antiferromagnetic, undecided", "vCPU_hours": 2.5, "longest_run": "Our DFT code, revPBE+D3 single point with band energies (14 atoms, 288 k-points, bands at 221 k-points, spin-polarised): 2.9 min on 16 vCPUs (Intel Xeon)", "notes_on_the_results": {"notes": ["Its formation energy is from bcc Li (space group Im-3m), bcc Eu (space group Im-3m, antiferromagnetic in revPBE+D3), black P (space group Cmce; measured enthalpies usually start from red P or else from white P, which lies higher) and trigonal Se (space group P3_121)."]}}, {"method": "rVV10", "program": "VASP 6.6.1", "values": {"formation energy": -0.878}, "magnetic_order": "antiferromagnetic, undecided", "notes_on_the_results": {"notes": ["Its formation energy is from bcc Li (space group Im-3m), bcc Eu (space group Im-3m, antiferromagnetic in rVV10), black P (space group Cmce; measured enthalpies usually start from red P or else from white P, which lies higher) and trigonal Se (space group P3_121)."]}}, {"method": "vdW-DF-cx", "program": "VASP 6.6.1", "values": {"formation energy": -0.9}, "magnetic_order": "antiferromagnetic, undecided", "notes_on_the_results": {"notes": ["Its formation energy is from bcc Li (space group Im-3m), bcc Eu (space group Im-3m, antiferromagnetic in vdW-DF-cx), black P (space group Cmce; measured enthalpies usually start from red P or else from white P, which lies higher) and trigonal Se (space group P3_121)."]}}, {"method": "vdW-DF2", "program": "VASP 6.6.1", "values": {"formation energy": -0.913}, "magnetic_order": "antiferromagnetic, undecided", "notes_on_the_results": {"notes": ["Its formation energy is from bcc Li (space group Im-3m), bcc Eu (space group Im-3m, antiferromagnetic in vdW-DF2), black P (space group Cmce; measured enthalpies usually start from red P or else from white P, which lies higher) and trigonal Se (space group P3_121)."]}}, {"method": "vdW-DF3-opt2", "program": "VASP 6.6.1", "values": {"formation energy": -0.901}, "magnetic_order": "antiferromagnetic, undecided", "notes_on_the_results": {"notes": ["Its formation energy is from bcc Li (space group Im-3m), bcc Eu (space group Im-3m, antiferromagnetic in vdW-DF3-opt2), black P (space group Cmce; measured enthalpies usually start from red P or else from white P, which lies higher) and trigonal Se (space group P3_121)."]}}], "meta-GGAs": [{"method": "LAK", "program": "VASP 6.6.1", "values": {"formation energy": -0.997}, "magnetic_order": "ferromagnetic, undecided", "notes_on_the_results": {"notes": ["Its formation energy is from bcc Li (space group Im-3m), hcp Eu (space group P6_3/mmc, ferromagnetic in LAK; LAK puts this form 55 meV per atom lower than bcc Eu), black P (space group Cmce; measured enthalpies usually start from red P or else from white P, which lies higher) and trigonal Se (space group P3_121)."]}}, {"method": "r²SCAN", "program": "our DFT code", "values": {"formation energy": -1.053, "cohesive energy": 3.52}, "magnetic_order": "antiferromagnetic", "vCPU_hours": 3.8, "longest_run": "Our DFT code, r²SCAN single point with band energies (28 atoms, 128 k-points, bands at 55 k-points, spin-polarised): 3.9 min on 16 vCPUs (AMD EPYC)", "notes_on_the_results": {"notes": ["Its formation energy is from bcc Li (space group Im-3m), distorted bcc Eu (space group Cmme, antiferromagnetic in r²SCAN), black P (space group Cmce; measured enthalpies usually start from red P or else from white P, which lies higher) and trigonal Se (space group P3_121)."]}}, {"method": "r²SCAN", "program": "VASP 6.6.1", "values": {"formation energy": -1.05, "cohesive energy": 3.53}, "magnetic_order": "antiferromagnetic", "notes_on_the_results": {"notes": ["Its formation energy is from bcc Li (space group Im-3m), distorted bcc Eu (space group Cmme, antiferromagnetic in r²SCAN), black P (space group Cmce; measured enthalpies usually start from red P or else from white P, which lies higher) and trigonal Se (space group P3_121)."]}}, {"method": "r²SCAN+D3", "program": "our DFT code", "values": {"formation energy": -1.061}, "magnetic_order": "antiferromagnetic", "vCPU_hours": 3.5, "longest_run": "Our DFT code, r²SCAN+D3 single point with band energies (28 atoms, 128 k-points, bands at 55 k-points, spin-polarised): 2.2 min on 16 vCPUs (AMD EPYC)", "notes_on_the_results": {"notes": ["Its formation energy is from bcc Li (space group Im-3m), distorted bcc Eu (space group Cmme, antiferromagnetic in r²SCAN+D3), black P (space group Cmce; measured enthalpies usually start from red P or else from white P, which lies higher) and trigonal Se (space group P3_121)."]}}, {"method": "r²SCAN+D4", "program": "our DFT code", "values": {"formation energy": -1.051}, "magnetic_order": "antiferromagnetic", "vCPU_hours": 3.7, "longest_run": "Our DFT code, r²SCAN+D4 single point with band energies (28 atoms, 128 k-points, bands at 55 k-points, spin-polarised): 2.1 min on 16 vCPUs (AMD EPYC)", "notes_on_the_results": {"notes": ["Its formation energy is from bcc Li (space group Im-3m), distorted bcc Eu (space group Cmme, antiferromagnetic in r²SCAN+D4), black P (space group Cmce; measured enthalpies usually start from red P or else from white P, which lies higher) and trigonal Se (space group P3_121)."]}}, {"method": "r²SCAN+rVV10", "program": "our DFT code", "values": {"formation energy": -1.049, "cohesive energy": 3.67}, "magnetic_order": "antiferromagnetic", "vCPU_hours": 3.7, "longest_run": "Our DFT code, r²SCAN+rVV10 single point with band energies (28 atoms, 128 k-points, bands at 55 k-points, spin-polarised): 3.2 min on 16 vCPUs (AMD EPYC)", "notes_on_the_results": {"notes": ["Its formation energy is from bcc Li (space group Im-3m), distorted bcc Eu (space group Cmme, antiferromagnetic in r²SCAN+rVV10), black P (space group Cmce; measured enthalpies usually start from red P or else from white P, which lies higher) and trigonal Se (space group P3_121)."]}}], "hybrid functionals": [{"method": "B3LYP", "program": "our DFT code", "values": {"formation energy": -1.05}, "magnetic_order": "antiferromagnetic, undecided", "vCPU_hours": 27, "longest_run": "Our DFT code, B3LYP single point (28 atoms, 8 k-points, spin-polarised): 6.4 min on 32 vCPUs (AMD EPYC)", "notes_on_the_results": {"notes": ["Its formation energy is from bcc Li (space group Im-3m), distorted bcc Eu (space group Cmme, antiferromagnetic in the lowest state that our search found in B3LYP), black P (space group Cmce; measured enthalpies usually start from red P or else from white P, which lies higher) and trigonal Se (space group P3_121)."]}}, {"method": "HSE06", "program": "our DFT code", "values": {"formation energy": -1.028}, "magnetic_order": "antiferromagnetic, undecided", "vCPU_hours": 23, "longest_run": "Our DFT code, HSE06 single point (28 atoms, 8 k-points, spin-polarised): 8.6 min on 32 vCPUs (AMD EPYC)", "notes_on_the_results": {"notes": ["Its formation energy is from bcc Li (space group Im-3m), distorted bcc Eu (space group Cmme, antiferromagnetic in the lowest state that our search found in HSE06), black P (space group Cmce; measured enthalpies usually start from red P or else from white P, which lies higher) and trigonal Se (space group P3_121)."]}}, {"method": "HSE06+D3", "program": "our DFT code", "values": {"formation energy": -1.061}, "magnetic_order": "antiferromagnetic, undecided", "vCPU_hours": 27, "longest_run": "Our DFT code, HSE06+D3 single point (28 atoms, 8 k-points, spin-polarised): 14 min on 32 vCPUs (Intel Xeon)", "notes_on_the_results": {"notes": ["Its formation energy is from bcc Li (space group Im-3m), distorted bcc Eu (space group Cmme, antiferromagnetic in the lowest state that our search found in HSE06+D3), black P (space group Cmce; measured enthalpies usually start from red P or else from white P, which lies higher) and trigonal Se (space group P3_121)."]}}, {"method": "HSEsol", "program": "our DFT code", "values": {"formation energy": -1.044}, "magnetic_order": "antiferromagnetic, undecided", "vCPU_hours": 63, "longest_run": "Our DFT code, HSEsol relaxation (28 atoms, 8 k-points, spin-polarised, 6 steps): 32 min on 32 vCPUs (Intel Xeon)", "notes_on_the_results": {"notes": ["Its formation energy is from bcc Li (space group Im-3m), distorted bcc Eu (space group Cmme, antiferromagnetic in the lowest state that our search found in HSEsol), black P (space group Cmce; measured enthalpies usually start from red P or else from white P, which lies higher) and trigonal Se (space group P3_121)."]}}, {"method": "PBE0", "program": "our DFT code", "values": {"formation energy": -1.038}, "magnetic_order": "antiferromagnetic, undecided", "vCPU_hours": 25, "longest_run": "Our DFT code, PBE0 single point (28 atoms, 8 k-points, spin-polarised): 9.9 min on 32 vCPUs (Intel Xeon)", "notes_on_the_results": {"notes": ["Its formation energy is from bcc Li (space group Im-3m), distorted bcc Eu (space group Cmme, antiferromagnetic in the lowest state that our search found in PBE0), black P (space group Cmce; measured enthalpies usually start from red P or else from white P, which lies higher) and trigonal Se (space group P3_121)."]}}, {"method": "r²SCAN0", "program": "our DFT code", "values": {"formation energy": -1.129}, "magnetic_order": "antiferromagnetic, undecided", "vCPU_hours": 25, "longest_run": "Our DFT code, r²SCAN0 single point (28 atoms, 8 k-points, spin-polarised): 8.7 min on 32 vCPUs (Intel Xeon)", "notes_on_the_results": {"notes": ["Its formation energy is from bcc Li (space group Im-3m), distorted bcc Eu (space group Cmme, antiferromagnetic in the lowest state that our search found in r²SCAN0), black P (space group Cmce; measured enthalpies usually start from red P or else from white P, which lies higher) and trigonal Se (space group P3_121)."]}}, {"method": "r²SCANh", "program": "our DFT code", "values": {"formation energy": -1.087}, "magnetic_order": "antiferromagnetic, undecided", "vCPU_hours": 29, "longest_run": "Our DFT code, r²SCANh single point (28 atoms, 8 k-points, spin-polarised): 13 min on 32 vCPUs (Intel Xeon)", "notes_on_the_results": {"notes": ["Its formation energy is from bcc Li (space group Im-3m), distorted bcc Eu (space group Cmme, antiferromagnetic in the lowest state that our search found in r²SCANh), black P (space group Cmce; measured enthalpies usually start from red P or else from white P, which lies higher) and trigonal Se (space group P3_121)."]}}]}, "without_a_value": [{"methods": ["r²SCAN in ABINIT"], "why": "It ran, and gave no value of this that we count."}, {"methods": ["SCAN in VASP"], "why": "Our set-up doesn't run it."}, {"methods": ["revTPSS in VASP"], "why": "Our set-up doesn't run it."}, {"methods": ["MS2 in VASP"], "why": "Our set-up doesn't run it."}, {"methods": ["r²SCAN-L in VASP"], "why": "Our set-up doesn't run it."}, {"methods": ["OFR2 in VASP"], "why": "Our set-up doesn't run it."}]}